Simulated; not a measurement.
{"formula": "Y4Co3In16", "space_group": "P4/mmm", "property": "Bader charges", "method": {"name": "r²SCAN, with Bader's analysis of the density", "program": "our DFT code", "known_error": "In our tests on over 100 crystals, our DFT code's and VASP's mean charges of an element differed by 0.01 e in the median, and by about 0.3 e at most, in perchlorates, where our DFT code's match a calculation with all the electrons."}, "notes": ["Sites are numbered by element in the order of the structure's list, and are given only where an element's atoms differ by 0.05 e or more.", "A Bader charge is not an oxidation state: in a salt it's usually smaller, and in an alloy it also counts how the atoms share the space.", "Our own script averages the atoms' charges, and gives any maximum of the density on a bond between two like atoms of a non-metal or metalloid to those atoms.", "Electrons between the atoms, as in an electride, count as an atom's unless the density has a maximum there.", "The remaining notes are on the crystal's structure and ground state.", "r²SCAN puts the magnetic metals Cr, Fe and Co too low in energy beside many of their compounds, so one that has been made can seem unstable, most of all where that element is among its competing phases."], "caution": "The crystal's structure or ground state is in some doubt; see the notes after the results.", "structure": {"cell": {"a": 6.514, "c": 12.1}, "sites": [["Y", "4i", 0, 0.5, 0.196], ["Co", "1a", 0, 0, 0], ["Co", "2e", 0, 0.5, 0.5], ["In", "2g", 0, 0, 0.2099], ["In", "2h", 0.5, 0.5, 0.1948], ["In", "4j", 0.2719, 0.2719, 0], ["In", "8r", 0.2503, 0.2503, 0.3823]], "relaxed_in": "r²SCAN", "starting_structure": "a guess, made by putting other elements into another crystal's structure, and relaxing or resizing it with learned potentials"}, "values": {"mean_charges_e": {"Y": 1.5, "Co": -0.48, "In": -0.28}, "charges_of_unlike_sites_e": {"In1": -0.46, "In2": -0.56, "In3": -0.38, "In4": -0.13}, "mean_basin_volumes_Å3": {"Y": 17.2, "Co": 15.8, "In": 24.8}}, "ground_state": {"method": "r²SCAN", "program": "our DFT code", "energy_above_hull_meV_per_atom": 34, "magnetic_order": "antiferromagnetic", "kind_of_order_is_decided_in_this_method": false}, "notes_on_the_results": {"notes": ["The remaining notes are on the crystal's structure and ground state.", "The magnetic order is undecided, since the lowest states are too close to rank with confidence. Only some starts reach its moments, and DFT often gives such a metal moments that the real one lacks, so this one's may not be real."]}, "run_times": {"this_property": ["Our DFT code, r²SCAN single point with Bader charges (23 atoms, 192 k-points, spin-polarised): 3.0 min on 16 vCPUs (Intel Xeon)."]}}